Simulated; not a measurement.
{"title": "First ligand exchange, on hydroxylated monoclinic HfO₂(-111), with 2.3 terminal OH and 2.3 bridging OH per nm²: Hf(NMe₂)₄ binds at O–H and loses NMe₂ as HNMe₂", "sort": "first ligand exchange", "process": "Steps of this sort occur in a precursor's half-cycle of atomic layer deposition. These molecules and this surface are one of many combinations that were calculated for comparison, and need not be a working process.", "equation": "O–H* + Hf(NMe₂)₄ → O–Hf(NMe₂)₃* + HNMe₂", "notation": "A star marks what is bound to the surface. NMe₂ is dimethylamido.", "surface": "hydroxylated monoclinic HfO₂(-111), with 2.3 terminal OH and 2.3 bridging OH per nm²", "molecules": ["Hf(NMe₂)₄, tetrakis(dimethylamido)hafnium (TDMAH)", "HNMe₂, dimethylamine"], "series": [{"series": "on several surfaces: Hf(NMe₂)₄ binds at X–H and loses NMe₂ as HNMe₂", "what_changes": "the surface", "here": "hydroxylated monoclinic HfO₂(-111), with 2.3 terminal OH and 2.3 bridging OH per nm²"}, {"series": "on hydroxylated monoclinic HfO₂(-111), with 2.3 terminal OH and 2.3 bridging OH per nm²: M(NMe₂)₄ binds at O–H and loses NMe₂ as HNMe₂", "what_changes": "the central atom M", "here": "Hf"}, {"series": "on hydroxylated monoclinic HfO₂(-111), with 2.3 terminal OH and 2.3 bridging OH per nm²: HfL₄ binds at O–H and loses L as HL", "what_changes": "the ligand L", "here": "NMe₂"}, {"series": "on hydroxylated monoclinic HfO₂(-111), with 2.3 terminal OH and 2.3 bridging OH per nm²: a precursor of Hf binds at O–H and loses NMe₂ as HNMe₂", "what_changes": "the rest of the precursor", "here": "Hf(NMe₂)₄"}, {"series": "on hydroxylated monoclinic HfO₂(-111), with 2.3 terminal OH and 2.3 bridging OH per nm²: Hf(NMe₂)₄ loses one NMe₂ after another, the first as it arrives from the gas", "what_changes": "the number of ligands already lost", "here": 0}], "method": {"slab": "The slab was cut from the bulk crystal, with 3 trilayers, of which the lowest is held. Water was split on it, at places that were sought with the learned potential PET-MAD and ranked in r²SCAN+rVV10. Its back has the same ending, which is held too. The cell has r²SCAN+rVV10's own lattice constants. A terminal OH can lean over to bridge two Hf at almost no change of energy, so an adsorbate can move it. On the like face of ZrO₂ every OH is bridging. For this record DFT relaxed all but the 45 held atoms of the slab's 126 (Hf₃₆H₁₂O₇₈), in a periodic cell of 11.87 by 12.09 Å at 114° (1.31 nm²) that is 27.5 Å high.", "dft": "Plane-wave PAW DFT in our DFT code, with a cutoff of 540 eV (around which the plane waves fade out), the Γ point alone, Gaussian smearing of 0.01 eV and a dipole correction. Each gas is one molecule in a box, at the same cutoff. Structures were converged on r²SCAN+rVV10's own forces, to 0.03 eV/Å unless a doubt says otherwise, by our optimiser, in which a learned potential only chooses the next point. Each energy is then a single point with a search for lower electronic states, magnetic ones included. The values in HSE06-D3(BJ), rev-vdW-DF2, RPBE and ωB97M-V are such single points on r²SCAN+rVV10's structures, and not those methods' own minima or saddles. RPBE has no dispersion term, so can put a state that dispersion binds, as it does a large adsorbed molecule, far too high.", "search": "Paths were searched with the potential PET-MAD (PET-MAD-S 1.6, learned from r²SCAN without spin), with D3(BJ) added. From 26 choices of reacting atoms it relaxed 204 poses with the bonds half made, tried to climb from 32 of them to saddles, and drove the bonds from 20 other starts, and found 38 paths, repeats included. The choices were of these sorts: at an OH bonded to one Hf, with that group's own hydrogen; at an OH bonded to two Hf, with that group's own hydrogen; at an OH bonded to two Hf, with the proton of a neighbour, an OH bonded to one Hf; at an OH bonded to one Hf, with the proton of a neighbour, an OH bonded to two Hf; at an O atom bonded to three Hf, with the proton of a neighbour, an OH bonded to two Hf; at an O atom bonded to three Hf, with the proton of a neighbour, an OH bonded to one Hf; at an OH bonded to one Hf, with that group's own hydrogen, from a start that also touches an O atom bonded to three Hf; at an OH bonded to two Hf, with that group's own hydrogen, from a start that also touches an OH bonded to one Hf; and 2 more. A second learned potential made 192 further searches for saddles and relaxed 200 poses of the adsorbed gas. 5 of the lowest paths were then tried in DFT. Each saddle has a negative curvature in DFT, and was followed down on both sides. A lower path, or another reaction altogether, may exist. Any barrier between the gas and the path's start wasn't searched for in DFT.", "zero_point_terms": "They are harmonic, from the vibrations of 20 atoms at and around the reacting bonds, with all the others held. Each is for r²SCAN+rVV10's own states, and needn't suit a method whose value is between others. None is given for a value whose free molecule isn't wholly among those atoms.", "warnings": "The optimiser's points go through the program's interface for dynamics, which can warn of a trajectory's energy whenever the search jumps to an unrelated structure. A real change of electronic state at a given structure shows against its single point, and is then listed as a doubt."}, "known_errors": ["This sort of step missed our check against measurements. Against 4 measured apparent activation energies, of silanes with silica's OH and of water with Al–CH₃, with zero-point terms added, r²SCAN+rVV10 was off by 0.27 eV on average (31% of their mean size), and too low in 2. On the same structures the error was 0.26 eV (30%) in HSE06-D3(BJ), 0.28 eV (33%) in rev-vdW-DF2, 0.48 eV (56%) in RPBE. Of 5 differences over 0.3 eV between those cases, r²SCAN+rVV10 had the right sign in 3, and was off by 0.45 eV (55%) on average. One reference was measured in supercritical CO₂, and one is our slope through two measured rates. No barrier of a metal precursor, or on a nitride, was checked. As a rough test of energies, one molecule's ligand exchanges in r²SCAN+rVV10 released this share of a whole cycle's measured heat, which includes the film's condensation: 72% for Al₂O₃.", "In 97 random steps of this kind, searched with one potential, a second search with twice the tries found a path more than 0.1 eV lower, or one with no barrier, in 16, where barriers averaged 0.9 eV. Three slower ones hadn't ended, and neither search can find a mechanism that wasn't among its routes.", "On our structures, mostly of non-metals, VASP's single points repeated 133 of r²SCAN+rVV10's barriers to 0.008 eV on average (1% of their mean size), and 159 reaction energies to 0.012 eV (1%). A finer k-mesh moved such values by under 0.01 eV on average (under 1%), and by 0.17 eV at most.", "Energies are electronic ones, extrapolated to no smearing, with no zero-point, thermal or entropy terms and no spin–orbit coupling. They hold for this slab and coverage, and the slab's size wasn't varied for this case."], "doubts": ["Some of these results are doubtful; see the notes after them."], "reacting_bonds": {"site_and_mechanism": "at an OH bonded to one Hf, with the proton of a neighbour, an OH bonded to two Hf", "bonds_to_form": ["H118–N138", "Hf127–O121"], "bonds_to_break": ["O115–H118"], "pairs_that_the_search_drew_together": ["H124–O115"], "bonds_free_to_break_or_stay": ["Hf127–N138", "O121–H124"]}, "outcome": "One saddle was found on the path.", "values": [{"quantity": "barrier", "definition": "The energy of the saddle less that of the path's start.", "eV": {"r²SCAN+rVV10": 0.04, "HSE06-D3(BJ)": 0.06, "rev-vdW-DF2": 0.03, "RPBE": 0.05, "ωB97M-V": 0.12}, "agreement": "The slab's 4 methods with dispersion span 0.09 eV.", "zero_point_term_to_add_eV": {"r²SCAN+rVV10": -0.09}}, {"quantity": "saddle's energy from the gas", "definition": "The energy of the saddle less that of the reactants apart. It's negative where the saddle lies below the gas's level.", "eV": {"r²SCAN+rVV10": -3.08, "HSE06-D3(BJ)": -3.09, "rev-vdW-DF2": -2.37, "RPBE": 0.97, "ωB97M-V": -3.22}, "agreement": "The slab's 4 methods with dispersion agree on the sign, and span 0.85 eV, or 28% of r²SCAN+rVV10's value. RPBE, without dispersion, has the opposite sign to r²SCAN+rVV10."}, {"quantity": "reverse barrier", "definition": "The energy of the saddle less that of the path's end.", "eV": {"r²SCAN+rVV10": 0.33, "HSE06-D3(BJ)": 0.35, "rev-vdW-DF2": 0.34, "RPBE": 0.47, "ωB97M-V": 0.4}, "agreement": "The slab's 4 methods with dispersion span 0.07 eV, or 21% of r²SCAN+rVV10's value.", "zero_point_term_to_add_eV": {"r²SCAN+rVV10": -0.16}}, {"quantity": "largest rise", "definition": "Each method's own largest rise from one state to a later one, between the reactants and the products, among the states that it calculated. In r²SCAN+rVV10 it's from the path's start to the saddle.", "eV": {"r²SCAN+rVV10": 0.04, "HSE06-D3(BJ)": 0.06, "rev-vdW-DF2": 0.03, "RPBE": 0.97, "ωB97M-V": 0.12}, "agreement": "The slab's 4 methods with dispersion span 0.09 eV.", "zero_point_term_to_add_eV": {"r²SCAN+rVV10": -0.09}}, {"quantity": "adsorption energy", "definition": "The energy of the path's start less that of the reactants apart. It's negative where the gas binds, before it reacts. Only places near the reacting sites were searched.", "eV": {"r²SCAN+rVV10": -3.12, "HSE06-D3(BJ)": -3.15, "rev-vdW-DF2": -2.4, "RPBE": 0.91, "ωB97M-V": -3.34}, "agreement": "The slab's 4 methods with dispersion agree on the sign, and span 0.94 eV, or 30% of r²SCAN+rVV10's value. RPBE, without dispersion, has the opposite sign to r²SCAN+rVV10."}, {"quantity": "reaction energy", "definition": "The energy of the products apart less that of the reactants apart. It's negative where the step releases energy. The surface after was relaxed from this path's end, and may not be in its lowest form.", "eV": {"r²SCAN+rVV10": -3.52, "HSE06-D3(BJ)": -3.66, "rev-vdW-DF2": -2.95, "RPBE": -0.87, "ωB97M-V": -3.7}, "agreement": "The slab's 4 methods with dispersion agree on the sign, and span 0.75 eV, or 21% of r²SCAN+rVV10's value. RPBE, without dispersion, has the same sign as r²SCAN+rVV10."}, {"quantity": "reaction energy before anything leaves", "definition": "The energy of the path's end less that of the reactants apart.", "eV": {"r²SCAN+rVV10": -3.41, "HSE06-D3(BJ)": -3.44, "rev-vdW-DF2": -2.71, "RPBE": 0.5, "ωB97M-V": -3.63}, "agreement": "The slab's 4 methods with dispersion agree on the sign, and span 0.92 eV, or 27% of r²SCAN+rVV10's value. RPBE, without dispersion, has the opposite sign to r²SCAN+rVV10."}, {"quantity": "desorption energy of what leaves", "definition": "The energy of the products apart less that of the path's end. It includes the surface's relaxation afterwards, and no barrier to it was searched for.", "eV": {"r²SCAN+rVV10": -0.12, "HSE06-D3(BJ)": -0.21, "rev-vdW-DF2": -0.24, "RPBE": -1.37, "ωB97M-V": -0.07}, "agreement": "The slab's 4 methods with dispersion agree on the sign, and span 0.17 eV, or 142% of r²SCAN+rVV10's value. RPBE, without dispersion, has the same sign as r²SCAN+rVV10.", "zero_point_term_to_add_eV": {"r²SCAN+rVV10": -0.09}}], "notes": ["A separate search over sites and conformers found no product of this equation alone that lies more than 0.05 eV below this path's.", "DFT's first path had no barrier, and ended on the surface, before anything left, at -1.97 eV from the reactants apart in r²SCAN+rVV10. It then tried the proposed paths whose products the potential put lower. This record gives the second path. The first's last energy is -0.90 eV.", "No rate is given, since the barrier or the vibrations that were calculated don't support one."], "states": {"about": "All of these are r²SCAN+rVV10's, unless a key names another method. An atom's number is its place in the cell, and a bonded neighbour is any atom within about 1.3 times the sum of the covalent radii, which at a saddle can be a mere contact. Energies count from the surface before the step, with any arriving gas far away. An imaginary wavenumber is from DFT's curvature along a direction that the optimiser's model gave, so its size is a lower limit. Stiff vibrations are the harmonic ones above 1300 cm⁻¹, of the atoms around the reacting bonds alone. A slab's gap and edges are those of the whole thin slab at its k-points, surface states and underside included, so they aren't the material's own. Where a molecule has no bound empty level, its LUMO is a state of its box. The dipole is the whole cell's, and is positive where its positive end is on top.", "in_order": [{"state": "the surface before the step", "is": "a minimum", "lengths_Å": {"O115–H118": 0.99, "H124–O115": 3.28, "O121–H124": 0.96}, "stiff_vibrations_per_cm": [3170, 3842], "bonded_neighbours_Å": {"O115": "H118 0.99, Hf108 2.12, Hf92 2.17", "H118": "O115 0.99", "O121": "H124 0.96, Hf97 2.03", "H124": "O121 0.96"}, "bader_charges_e": {"O115": -1.32, "H118": 0.63, "O121": -1.25, "H124": 0.57}, "gap_eV": {"r²SCAN+rVV10": 4.86, "HSE06-D3(BJ)": 5.98}, "band_edges_from_the_vacuum_eV": {"r²SCAN+rVV10": {"highest_filled": -7.01, "lowest_empty": -2.15}, "HSE06-D3(BJ)": {"highest_filled": -7.74, "lowest_empty": -1.76}}, "dipole_e_Å": 0.01}, {"state": "the arriving gas", "is": "a molecule of HfC₈H₂₄N₄", "lengths_Å": {"Hf127–N138": 2.04}, "bonded_neighbours_Å": {"Hf127": "N129 2.03, N147 2.03, N156 2.04, N138 2.04", "N138": "C137 1.44, C139 1.45, Hf127 2.04"}, "bader_charges_e": {"Hf127": 2.4, "N138": -1.27}, "homo_lumo_gap_eV": {"r²SCAN+rVV10": 4.44, "HSE06-D3(BJ)": 4.79}}, {"state": "the path's start", "is": "a minimum", "energy_eV": -3.12, "lengths_Å": {"H118–N138": 1.74, "Hf127–O121": 2.15, "O115–H118": 1.01, "H124–O115": 4.56, "Hf127–N138": 2.19, "O121–H124": 0.96}, "bonded_neighbours_Å": {"O115": "H118 1.01, Hf108 2.13, Hf92 2.13", "H118": "O115 1.01", "O121": "H124 0.96, Hf97 2.13, Hf127 2.15", "H124": "O121 0.96", "Hf127": "N129 2.06, N138 2.19, N156 2.23, N147 2.33, O121 2.15, O109 2.24, C155 2.75, C130 2.79", "N138": "C137 1.46, C139 1.47, Hf127 2.19"}, "bader_charges_e": {"O115": -1.32, "H118": 0.6, "O121": -1.28, "H124": 0.59, "Hf127": 2.54, "N138": -1.22, "sum over the atoms from the gas": 0.11}, "gap_eV": {"r²SCAN+rVV10": 3.05, "HSE06-D3(BJ)": 3.99}, "dipole_e_Å": 0.47, "other_bonds_since_the_reactants": "Hf100–N156, Hf107–N147 and O109–Hf127 formed"}, {"state": "the saddle", "is": "a saddle", "energy_eV": -3.08, "lengths_Å": {"H118–N138": 1.4, "Hf127–O121": 2.12, "O115–H118": 1.15, "H124–O115": 4.44, "Hf127–N138": 2.29, "O121–H124": 0.96}, "angles_deg": {"O115–H118–N138": 167, "Hf127–N138–H118": 116, "N138–Hf127–O121": 76, "H124–O121–Hf127": 131}, "imaginary_wavenumber_per_cm": 516, "bonded_neighbours_Å": {"O115": "H118 1.15, Hf92 2.09, Hf108 2.09", "H118": "O115 1.15", "O121": "H124 0.96, Hf127 2.12, Hf97 2.14", "H124": "O121 0.96", "Hf127": "N129 2.05, N156 2.23, N138 2.29, N147 2.32, O121 2.12, O109 2.21, C155 2.71, C130 2.78", "N138": "C137 1.47, C139 1.47, Hf127 2.29"}, "bader_charges_e": {"O115": -1.31, "H118": 0.57, "O121": -1.28, "H124": 0.59, "Hf127": 2.55, "N138": -1.19}, "gap_eV": {"r²SCAN+rVV10": 3.36, "HSE06-D3(BJ)": 4.29}, "dipole_e_Å": 0.6, "other_bonds_since_the_reactants": "Hf100–N156, Hf107–N147 and O109–Hf127 formed"}, {"state": "the path's end", "is": "a minimum", "energy_eV": -3.41, "lengths_Å": {"H118–N138": 1.04, "Hf127–O121": 2.09, "O115–H118": 1.76, "H124–O115": 4.37, "Hf127–N138": 2.45, "O121–H124": 0.96}, "bonded_neighbours_Å": {"O115": "Hf92 2.01, Hf108 2.01", "H118": "N138 1.04", "O121": "H124 0.96, Hf127 2.09, Hf97 2.17", "H124": "O121 0.96", "Hf127": "N129 2.06, N156 2.21, N147 2.27, N138 2.45, O121 2.09, O109 2.18, C155 2.65, C130 2.79", "N138": "H118 1.04, C139 1.48, C137 1.48, Hf127 2.45"}, "bader_charges_e": {"O115": -1.29, "H118": 0.46, "O121": -1.29, "H124": 0.59, "Hf127": 2.56, "N138": -1.14}, "gap_eV": {"r²SCAN+rVV10": 3.71, "HSE06-D3(BJ)": 4.57}, "dipole_e_Å": 0.86, "other_bonds_since_the_reactants": "Hf100–N156, Hf107–N147 and O109–Hf127 formed"}, {"state": "the surface after the step", "is": "a minimum", "lengths_Å": {"Hf127–O121": 1.91, "H124–O115": 0.98, "O121–H124": 1.88}, "stiff_vibrations_per_cm": [3449], "bonded_neighbours_Å": {"O115": "H124 0.98, Hf108 2.14, Hf92 2.20", "O121": "Hf127 1.91, Hf97 2.06", "H124": "O115 0.98", "Hf127": "O121 1.91, O109 2.19, N129 2.06, N156 2.17, N147 2.19, C155 2.66"}, "bader_charges_e": {"O115": -1.32, "O121": -1.28, "H124": 0.61, "Hf127": 2.49}, "gap_eV": {"r²SCAN+rVV10": 3.41, "HSE06-D3(BJ)": 4.4}, "band_edges_from_the_vacuum_eV": {"r²SCAN+rVV10": {"highest_filled": -5.02, "lowest_empty": -1.61}, "HSE06-D3(BJ)": {"highest_filled": -5.63, "lowest_empty": -1.22}}, "dipole_e_Å": 0.43, "other_bonds_since_the_reactants": "Hf100–N156, Hf107–N147 and O109–Hf127 formed"}, {"state": "the leaving gas", "is": "a molecule of C₂H₇N", "lengths_Å": {"H118–N138": 1.01}, "bonded_neighbours_Å": {"H118": "N138 1.01", "N138": "H118 1.01, C137 1.45, C139 1.45"}, "bader_charges_e": {"H118": 0.34, "N138": -1.03}, "homo_lumo_gap_eV": {"r²SCAN+rVV10": 5.15, "HSE06-D3(BJ)": 5.61}}]}, "structures": {"about": "Positions in Å of the reacting groups and the atoms that hold them, with the vacuum along +z. The slab is periodic in its plane, so two bonded atoms may be printed a cell apart. The minima and saddles are r²SCAN+rVV10's.", "the path's start": "Hf92 7.74 5.36 14.49; Hf97 8.27 9.38 14.70; Hf100 10.76 6.84 15.00; Hf107 11.26 10.92 15.30; Hf108 5.03 7.17 15.06; O109 10.25 8.88 15.61; O115 6.69 6.32 16.08; H118 7.24 6.88 16.73; O121 8.40 10.08 16.70; H124 7.72 10.66 17.03; Hf127 9.74 8.80 17.79; C128 10.81 8.26 20.92; N129 10.03 8.78 19.83; C130 8.98 9.63 20.35; H131 11.30 9.06 21.50; H132 10.17 7.70 21.63; H133 11.58 7.57 20.58; H134 8.28 9.08 21.00; H135 8.37 10.08 19.54; H136 9.38 10.48 20.93; C137 6.50 8.48 18.18; N138 7.80 7.83 18.08; C139 7.79 6.76 19.08; H140 6.35 8.95 19.17; H141 6.35 9.23 17.41; H142 5.68 7.75 18.08; H143 8.78 6.32 19.19; H144 7.09 5.96 18.79; H145 7.48 7.13 20.06; C146 10.05 11.98 18.15; N147 10.86 10.85 17.65; C148 12.04 10.88 18.54; H149 9.13 12.12 17.59; H150 10.61 12.92 18.06; H151 9.82 11.86 19.21; H152 12.71 10.05 18.37; H153 12.61 11.81 18.39; H154 11.72 10.84 19.59; C155 12.20 7.57 17.77; N156 10.92 6.96 17.34; C157 10.79 5.69 18.07; H158 12.38 8.50 17.23; H159 12.22 7.76 18.85; H160 13.03 6.90 17.54; H161 9.84 5.21 17.84; H162 11.61 5.02 17.79; H163 10.85 5.84 19.16", "the saddle": "Hf92 7.72 5.38 14.52; Hf97 8.26 9.37 14.69; Hf100 10.76 6.83 14.99; Hf107 11.26 10.92 15.29; Hf108 5.05 7.16 15.07; O109 10.24 8.87 15.62; O115 6.71 6.36 16.06; H118 7.30 6.95 16.86; O121 8.34 10.00 16.72; H124 7.66 10.59 17.04; Hf127 9.73 8.77 17.76; C128 10.68 8.16 20.91; N129 9.95 8.70 19.80; C130 8.89 9.56 20.28; H131 11.15 8.96 21.52; H132 10.02 7.59 21.59; H133 11.47 7.49 20.59; H134 8.16 9.02 20.91; H135 8.32 10.02 19.46; H136 9.28 10.40 20.88; C137 6.46 8.37 18.18; N138 7.73 7.66 17.98; C139 7.76 6.60 18.99; H140 6.40 8.85 19.16; H141 6.28 9.10 17.40; H142 5.62 7.65 18.14; H143 8.71 6.09 19.01; H144 6.98 5.85 18.78; H145 7.57 7.00 20.00; C146 9.99 11.94 18.14; N147 10.82 10.82 17.65; C148 12.00 10.87 18.55; H149 9.07 12.07 17.58; H150 10.54 12.89 18.05; H151 9.75 11.82 19.20; H152 12.69 10.06 18.37; H153 12.54 11.81 18.41; H154 11.67 10.81 19.60; C155 12.16 7.59 17.77; N156 10.91 6.93 17.34; C157 10.83 5.66 18.06; H158 12.32 8.53 17.24; H159 12.18 7.77 18.85; H160 13.03 6.96 17.53; H161 9.92 5.13 17.79; H162 11.69 5.04 17.81; H163 10.83 5.81 19.15", "the path's end": "Hf92 7.68 5.41 14.56; Hf97 8.26 9.37 14.69; Hf100 10.76 6.83 14.98; Hf107 11.28 10.92 15.26; Hf108 5.08 7.14 15.09; O109 10.25 8.89 15.64; O115 6.66 6.32 16.03; H118 7.61 6.99 17.35; O121 8.29 9.88 16.80; H124 7.59 10.45 17.11; Hf127 9.82 8.82 17.77; C128 10.77 8.23 20.94; N129 10.03 8.76 19.82; C130 8.98 9.64 20.31; H131 11.24 9.03 21.54; H132 10.11 7.67 21.62; H133 11.55 7.55 20.61; H134 8.26 9.11 20.96; H135 8.40 10.08 19.49; H136 9.38 10.49 20.89; C137 6.48 8.26 18.35; N138 7.77 7.55 18.21; C139 7.86 6.59 19.33; H140 6.50 8.95 19.19; H141 6.25 8.79 17.43; H142 5.67 7.53 18.52; H143 8.83 6.10 19.35; H144 7.07 5.83 19.23; H145 7.72 7.12 20.28; C146 9.97 11.96 18.11; N147 10.83 10.85 17.65; C148 12.01 10.95 18.54; H149 9.04 12.03 17.55; H150 10.48 12.92 17.99; H151 9.74 11.86 19.18; H152 12.72 10.14 18.38; H153 12.55 11.89 18.36; H154 11.69 10.92 19.59; C155 12.17 7.61 17.78; N156 10.91 6.96 17.36; C157 10.82 5.68 18.08; H158 12.30 8.57 17.28; H159 12.23 7.74 18.87; H160 13.04 7.01 17.48; H161 9.88 5.19 17.84; H162 11.65 5.03 17.79; H163 10.88 5.83 19.17"}, "notes_on_the_results": {"doubts": ["What leaves is still bonded at the path's end (Hf127–N138), yet its leaving costs little or nothing. The surface's rearrangement afterwards probably hides that cost, so the desorption energy and the largest rise may be far too low."]}, "run_times": ["search for the step's paths with the learned potential PET-MAD and D3(BJ) (163 atoms): 6,640 s on 16 vCPUs (AMD EPYC).", "first guesses at the step's saddles with the learned potential PET-MAD and D3(BJ) (163 atoms): 468 s on 16 vCPUs (Intel Xeon).", "searches for saddles and their ends with a learned potential, and not DFT, 3 runs (163 atoms): 27 to 299 s each on one shared H100.", "turning groups about their bonds, with no energies: 3 s on 4 vCPUs (AMD EPYC).", "relaxations with a learned potential, and not DFT, 2 runs (153 to 163 atoms): 56 to 112 s each on one shared H100.", "checks of the proposed structures with the learned potential PET-MAD and D3(BJ), 2 runs (163 atoms): 74 to 486 s each on 8 vCPUs (AMD EPYC).", "r²SCAN+rVV10 relaxation in our DFT code, with the learned potential PET-MAD choosing the steps, 20 runs (126 to 163 atoms): 44 to 358 s each on 16 vCPUs (AMD EPYC, Intel Xeon).", "r²SCAN+rVV10 single point in our DFT code, with a search for lower electronic states, 25 runs (126 to 163 atoms): 99 to 521 s each on 16 vCPUs (AMD EPYC, Intel Xeon).", "r²SCAN+rVV10 relaxation of a molecule in our DFT code, with the learned potential PET-MAD choosing the steps (37 atoms): 97 s on 16 vCPUs (AMD EPYC).", "r²SCAN+rVV10 single point of a molecule in our DFT code, with a search for lower electronic states (37 atoms): 53 s on 16 vCPUs (AMD EPYC).", "r²SCAN+rVV10 search for saddles and their ends in our DFT code, with the learned potential PET-MAD choosing the steps, 2 runs (163 atoms): 462 to 1,439 s each on 16 vCPUs (AMD EPYC).", "search for the lowest product with the learned potential PET-MAD and D3(BJ) (163 atoms): 668 s on 16 vCPUs (AMD EPYC).", "r²SCAN+rVV10 relaxation of a molecule in our DFT code, with the learned potential PET-MAD choosing the steps, 4 runs (10 atoms): 20 to 34 s each on 8 vCPUs (AMD EPYC).", "r²SCAN+rVV10 single point of a molecule in our DFT code, with a search for lower electronic states, 4 runs (10 atoms): 22 to 35 s each on 8 vCPUs (AMD EPYC).", "rev-vdW-DF2 single point in our DFT code, with a search for lower electronic states, 3 runs (126 to 153 atoms): 54 to 79 s each on 16 vCPUs (AMD EPYC).", "RPBE single point in our DFT code, with a search for lower electronic states, 3 runs (126 to 153 atoms): 46 to 90 s each on 16 vCPUs (AMD EPYC).", "HSE06-D3(BJ) single point in our DFT code, with a search for lower electronic states, 3 runs (126 to 153 atoms): 24 to 56 s each on one H200.", "ωB97M-V single point in our DFT code, with a search for lower electronic states, 3 runs (126 to 153 atoms): 51 to 70 s each on one H200.", "rev-vdW-DF2 single point of a molecule in our DFT code, with a search for lower electronic states (37 atoms): 39 s on 16 vCPUs (AMD EPYC).", "RPBE single point of a molecule in our DFT code, with a search for lower electronic states (37 atoms): 22 s on 16 vCPUs (AMD EPYC).", "HSE06-D3(BJ) single point of a molecule in our DFT code, with a search for lower electronic states (37 atoms): 14 s on one H200.", "ωB97M-V single point of a molecule in our DFT code, with a search for lower electronic states (37 atoms): 29 s on one H200.", "rev-vdW-DF2 single point of a molecule in our DFT code, with a search for lower electronic states, 2 runs (10 atoms): 16 to 20 s each on 8 vCPUs (AMD EPYC).", "RPBE single point of a molecule in our DFT code, with a search for lower electronic states, 2 runs (10 atoms): 7 to 13 s each on 8 vCPUs (AMD EPYC).", "HSE06-D3(BJ) single point of a molecule in our DFT code, with a search for lower electronic states, 2 runs (10 atoms): 19 to 24 s each on 8 vCPUs (AMD EPYC).", "ωB97M-V single point of a molecule in our DFT code, with a search for lower electronic states, 2 runs (10 atoms): 49 to 57 s each on 8 vCPUs (AMD EPYC).", "rev-vdW-DF2 single points on 3 structures in our DFT code, with a search for lower electronic states (163 atoms): 221 s on 16 vCPUs (AMD EPYC).", "RPBE single points on 3 structures in our DFT code, with a search for lower electronic states (163 atoms): 261 s on 16 vCPUs (AMD EPYC).", "HSE06-D3(BJ) single points on 3 structures in our DFT code, with a search for lower electronic states (163 atoms): 66 s on one H200.", "ωB97M-V single points on 3 structures in our DFT code, with a search for lower electronic states (163 atoms): 169 s on one H200.", "r²SCAN+rVV10 force constants by finite differences in our DFT code, 11 runs (37 to 163 atoms): 456 to 2,280 s each on 16 vCPUs (AMD EPYC).", "r²SCAN+rVV10 force constants by finite differences in our DFT code, 2 runs (10 atoms): 162 to 170 s each on 8 vCPUs (AMD EPYC).", "rev-vdW-DF2 single points on 4 structures in our DFT code, with a search for lower electronic states (163 atoms): 386 s on 16 vCPUs (AMD EPYC).", "RPBE single points on 4 structures in our DFT code, with a search for lower electronic states (163 atoms): 339 s on 16 vCPUs (AMD EPYC).", "HSE06-D3(BJ) single points on 4 structures in our DFT code, with a search for lower electronic states (163 atoms): 81 s on one H200.", "ωB97M-V single points on 4 structures in our DFT code, with a search for lower electronic states (163 atoms): 182 s on one H200."]}